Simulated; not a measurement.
{"formula": "Sm2Pt3Ge5", "space_group": "Ibam", "property": "electric field gradients and quadrupole couplings", "method": {"name": "r²SCAN", "program": "our DFT code", "known_error": "These runs use's own PAW data, which differ from the ground state's."}, "notes": ["The gradients are for atoms at rest. Vzz is the tensor's principal value of largest size. A coupling is the size of eQVzz/h, for the isotope's tabulated quadrupole moment Q (Stone, IAEA, INDC(NDS)-0833, 2021). A site's number counts its element's sites in the structure's order.", "Spin–orbit coupling is left out, which can move the gradients at and beside Pt. In our tests it moved some heavy elements' by next to nothing, and Bi's in Bi₂Se₃ by over half.", "In our tests on five metals of lanthanides with 4f in the core, each relaxed in both codes, our DFT code's and VASP's gradients at atoms other than the lanthanide and Pt differed by up to a quarter, and small ones and their asymmetries by more.", "Any hyperfine field from the 4f moments of Sm is left out.", "The remaining notes are on the crystal's structure and ground state.", "Sm is calculated as trivalent, with its 4f electrons held in the core, so their moment and levels are left out. Its PAW file is pslibrary's, regenerated with an added f projector that was set by agreement with VASP.", "The ground state's values with spin–orbit coupling are our DFT code's without it, plus the changes that VASP finds in r²SCAN, since our DFT code can't add it with our PAW files that hold 4f electrons in the core."], "caution": "Some of these results are doubtful; see the notes after them.", "structure": {"cell": {"a": 10.188, "b": 11.77, "c": 6.302}, "sites": [["Sm", "8j", 0.228, 0.3689, 0], ["Pt", "4a", 0, 0, 0.25], ["Pt", "8j", 0.1102, 0.6389, 0], ["Ge", "4b", 0.5, 0, 0.25], ["Ge", "8g", 0, 0.2271, 0.25], ["Ge", "8j", 0.1544, 0.1055, 0]], "relaxed_in": "r²SCAN", "starting_structure": "a calculated one from the Materials Project"}, "values": {"sites": {"Sm": {"Vzz_1e21_V_per_m2": null}, "Pt1": {"Vzz_1e21_V_per_m2": -8.79, "asymmetry": 0.22, "Vzz_axis": "along a"}, "Pt2": {"Vzz_1e21_V_per_m2": 3.29, "asymmetry": 0.45, "Vzz_axis": "along c"}, "Ge1": {"Vzz_1e21_V_per_m2": -3.39, "asymmetry": 0.58, "isotope": "73Ge", "quadrupole_coupling_size_MHz": 16.1, "highest_NQR_line_MHz": 2.61}, "Ge2": {"Vzz_1e21_V_per_m2": -7.8, "asymmetry": 0.57, "isotope": "73Ge", "quadrupole_coupling_size_MHz": 37.0, "highest_NQR_line_MHz": 6.0}, "Ge3": {"Vzz_1e21_V_per_m2": 7.89, "asymmetry": 0.94, "isotope": "73Ge", "quadrupole_coupling_size_MHz": 37.4, "highest_NQR_line_MHz": 5.76}}}, "ground_state": {"method": "r²SCAN", "program": "our DFT code", "energy_above_hull_meV_per_atom": 20, "magnetic_order_without_4f_moments": "none"}, "notes_on_the_results": {"notes": ["In 10²¹ V/m², Vzz comes out as −7.31 (asymmetry 0.33) at Sm. That isn't given as a value, since the 4f electrons are frozen as a round shell, which leaves out their own gradient.", "At Pt2, a coarser mesh of k-points changes the gradient by 6%.", "By Löwdin's projections in our DFT code, Pt1's d orbitals hold 9.00 electrons, and dxy + dx²−y² − (dxz + dyz)/2 − dz² is +0.04, with z along the axis of Vzz; Pt2's d orbitals hold 8.93 electrons, and dxy + dx²−y² − (dxz + dyz)/2 − dz² is +0.03, with z along the axis of Vzz. These counts move charge from anions to cations, so they compare only between sites with like neighbours, and to about 0.03 electron. A positive imbalance makes Vzz more positive, but uneven p orbitals, which aren't counted, often outweigh it.", "The gradient at Pt1 and Pt2 is what is left of large parts that cancel.", "At Ge1, Ge2 and Ge3, a coarser mesh of k-points may change the gradient by up to a quarter, or by 0.04 × 10²¹ V/m² where it is small.", "We haven't compared a gradient at Pt1 and Pt2 with measurement, so the known error doesn't cover it.", "Where the asymmetry is near 1, Vzz's sign and axis say little."]}, "run_times": {"this_property": ["Our DFT code, r²SCAN single point with electric field gradients (20 atoms, 576 k-points): 87 s on 16 vCPUs (Intel Xeon).", "Our DFT code, r²SCAN single point with electric field gradients on a coarser k-mesh as a check (20 atoms, 288 k-points): 1.9 min on 4 vCPUs (Intel Xeon).", "Our DFT code, r²SCAN single point (20 atoms, 288 k-points): 32 s on 16 vCPUs (AMD EPYC).", "Together these used 39 vCPU-minutes."]}}